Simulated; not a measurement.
{"formula": "Ca7Sn3N2", "space_group": "Cmmm", "property": "relaxed structure and formation energy", "method": {"name": "r²SCAN", "program": "dft", "known_error": "On alloys and other crystals with few anions or none in our tests, it missed measured formation enthalpies by 0.05 eV per atom and volumes by 1.5% on average. Its competing phases and elements may have used any of our builds. Put on one zero, their energies agreed within 0.13 meV per atom in nine of ten, but about one magnetic run in fifty ended in another state."}, "notes": ["A learned potential took the relaxation's first steps, and DFT finished it. No distortion of lower symmetry was looked for, except any that an order of spins or orbitals brings, so the crystal may be unstable against one.", "The values with spin–orbit coupling rest on a further run, with no atom moved. All the others leave it out.", "The hull is built from a list of measured and predicted phases of these elements, in the same method. Most of those were relaxed by a learned potential and then loosely by DFT, which in a few left the potential's cell as it was.", "The states at the Fermi level are averaged over about 0.1 eV.", "A label such as Ca1 counts that element's sites, in the structure's order.", "The formation energy is relative to fcc Ca, grey Sn and N₂ molecules.", "Our list of phases has no other structure of this formula, so none was compared."], "values": {"formation_energy_eV_per_atom": -0.953, "energy_above_hull_meV_per_atom": 0, "cohesive_energy_eV_per_atom": 3.78, "band_gap_eV": 0.0, "states_at_fermi_level_per_eV_per_atom": 0.08, "unenhanced_sommerfeld_coefficient_mJ_per_K2_per_mol_of_atoms": 0.18, "density_g_per_cm3": 3.83, "volume_Å3_per_atom": 24.04, "magnetic_order": "none", "formation_energy_with_spin_orbit_eV_per_atom": -0.953, "band_gap_with_spin_orbit_eV": 0.0, "states_at_fermi_level_with_spin_orbit_per_eV_per_atom": 0.08, "dimensions_of_bonding": 3, "is_polar": false, "nearest_neighbours_Å": {"Ca–N": 2.27, "Sn–Sn": 3.13, "Ca–Sn": 3.33}, "neighbours": {"Ca1, Ca3 and Ca4": "2 N at 2.43 to 2.50 Å (170 to 180° apart), 8 Ca at 3.36 to 3.50 Å and 4 Sn at 3.33 to 3.67 Å", "Ca2": "1 N at 2.27 Å, 6 Sn (2 at 3.34 and 4 at 3.47 Å) and 6 Ca (2 at 3.42 and 4 at 3.50 Å)", "Sn1": "12 Ca (4 at 3.33, 4 at 3.41 and 4 at 3.46 Å) [cuboctahedron]", "Sn2": "2 Sn at 3.13 Å and 10 Ca at 3.34 to 3.67 Å", "N": "6 Ca at 2.27 to 2.50 Å [NCa₆ octahedron, uneven bonds, angles 85 to 95°]"}, "lowest_mixture_of_other_formulas": [{"formula": "Ca3SnN", "space_group": "Pm-3m", "share_of_atoms": 0.833, "formation_energy_eV_per_atom": -0.947}, {"formula": "CaSn", "space_group": "Cmcm", "share_of_atoms": 0.167, "formation_energy_eV_per_atom": -0.75, "structure_is_from": "the Materials Project"}], "energy_above_that_mixture_meV_per_atom": -39}, "structure": {"cell": {"a": 4.848, "b": 24.102, "c": 4.939}, "sites": [["Ca", "2a", 0, 0, 0], ["Ca", "4i", 0, 0.1976, 0], ["Ca", "4i", 0, 0.4026, 0], ["Ca", "4j", 0, 0.0945, 0.5], ["Sn", "2c", 0.5, 0, 0.5], ["Sn", "4j", 0, 0.2911, 0.5], ["N", "4i", 0, 0.1035, 0]], "relaxed_in": "r²SCAN", "before_relaxation": {"source": "a calculated one from the Alexandria database", "space_group": "Cmmm", "cell": {"a": 4.888, "b": 24.219, "c": 4.962}, "sites": [["Ca", "2a", 0, 0, 0], ["Ca", "4i", 0, 0.1976, 0], ["Ca", "4i", 0, 0.4024, 0], ["Ca", "4j", 0, 0.0949, 0.5], ["Sn", "2c", 0.5, 0, 0.5], ["Sn", "4j", 0, 0.2913, 0.5], ["N", "4i", 0, 0.1035, 0]]}}, "notes_on_the_results": {"notes": ["The relaxed crystal is itself among the listed phases, one from Alexandria.", "No moments survive from a start with parallel spins.", "It has no gap, as the valence and conduction bands overlap, by at least 0.57 eV.", "With spin–orbit coupling it has no gap, as the valence and conduction bands overlap by at least 0.51 eV. Without it there is none, as they overlap by at least 0.57 eV. The two overlaps come from different k-points, so a change in them needn't all be the coupling's."]}, "run_times": {"relaxation_and_ground_state": ["The learned potential PET-MAD, first guess at the structure, which DFT may not use (12 atoms): 10 s on 4 vCPUs (Intel Xeon).", "r²SCAN single point, 4 runs (12 atoms): from 12 s (100 k-points, light settings) to 26 s (280 k-points) on 4 vCPUs (AMD EPYC), summing to 73 s.", "r²SCAN relaxation (12 atoms, 160 k-points, 8 steps): 15 s on 16 vCPUs (AMD EPYC).", "r²SCAN single point with band energies, 2 runs (12 atoms, 160 k-points): 14 s (bands at 150 k-points) and 18 s (bands at 431 k-points) on 16 vCPUs (AMD EPYC).", "r²SCAN single point with band energies, 2 runs (12 atoms, 160 k-points): 18 s (bands at 10 k-points) and 23 s (bands at 17 k-points) on 4 vCPUs (AMD EPYC).", "r²SCAN single point with density of states (12 atoms, 72 k-points, 576-point k-mesh for the density of states): 13 s on 16 vCPUs (AMD EPYC).", "r²SCAN+SOC single point with density of states (12 atoms, 72 k-points, 576-point k-mesh for the density of states): 29 s on 16 vCPUs (AMD EPYC).", "r²SCAN+SOC single point with band energies (12 atoms, 72 k-points, bands at 13 k-points): 13 s on 16 vCPUs (AMD EPYC).", "Together these used 35 vCPU-minutes."]}}